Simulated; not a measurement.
{"formula": "TiTaNb2Mo", "space_group": "P2_1/m", "property": "Bader charges", "method": {"name": "r²SCAN, with Bader's analysis of the density", "program": "our DFT code", "known_error": "In our tests on over 100 crystals, our DFT code's and VASP's mean charges of an element differed by 0.01 e in the median, and by about 0.3 e at most, in perchlorates, where our DFT code's match a calculation with all the electrons."}, "notes": ["A Bader charge is not an oxidation state: in a salt it's usually smaller, and in an alloy it also counts how the atoms share the space.", "Our own script averages the atoms' charges, and gives any maximum of the density on a bond between two like atoms of a non-metal or metalloid to those atoms.", "Electrons between the atoms, as in an electride, count as an atom's unless the density has a maximum there.", "The values leave out spin–orbit coupling."], "values": {"mean_charges_e": {"Ti": 0.94, "Ta": -0.09, "Nb": 0.11, "Mo": -1.07}, "mean_basin_volumes_Å3": {"Ti": 11.6, "Ta": 19.2, "Nb": 17.4, "Mo": 20.6}}, "structure": {"cell": {"a": 5.388, "b": 4.581, "c": 7.132, "beta": 101.96}, "sites": [["Ti", "2e", 0.1274, 0.25, 0.0607], ["Ta", "2e", 0.5482, 0.25, 0.8586], ["Nb", "2e", 0.3611, 0.25, 0.4449], ["Nb", "2e", 0.9583, 0.25, 0.6506], ["Mo", "2e", 0.7424, 0.25, 0.247]], "relaxed_in": "r²SCAN", "starting_structure": "a calculated one from the Alexandria database"}, "ground_state": {"method": "r²SCAN", "program": "our DFT code", "energy_above_hull_meV_per_atom": 23, "magnetic_order": "none"}, "run_times": {"this_property": ["Our DFT code, r²SCAN single point with Bader charges (10 atoms, 540 k-points): 27 s on 16 vCPUs (AMD EPYC)."]}}